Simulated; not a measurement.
{"formula": "Na2CaMgSb2", "space_group": "Pmc2_1", "property": "refractive index and optical absorption", "method": {"name": "r²SCAN+rVV10 by independent particles, moved to HSE06's gap, without excitons, local fields, phonons or spin–orbit coupling", "program": "dft", "known_error": "In our tests on 54 crystals with direct gaps over 1.2 eV, it missed the refractive index measured below the gap by 3% on average, while Abbe numbers were about a quarter too high, and absorption near the edge was often only half the measured."}, "notes": ["If p, d or f levels of Sb form a band edge, spin–orbit coupling mixes them, which can shrink the spread between polarisations.", "The onsets share the error of HSE06's gap. In our tests on 150 semiconductors to which it gave 1 to 4 eV, HSE06 missed the measured gap by 0.3 eV on average, and was up to about 1 eV too narrow in ionic ones.", "The remaining notes are on the crystal's structure and ground state.", "The gap in r²SCAN+rVV10 is typically 20 to 30% too narrow, by our tests.", "With spin–orbit coupling a gap in r²SCAN+rVV10 is usually too narrow, so it needn't be nearer the real one than the gap without."], "caution": "Some of these results are doubtful; see the notes after them.", "structure": {"cell": {"a": 4.706, "b": 9.037, "c": 7.773}, "sites": [["Na", "2a", 0, 0.1656, 0], ["Na", "2b", 0.5, 0.0827, 0.3184], ["Ca", "2a", 0, 0.4437, 0.3605], ["Mg", "2b", 0.5, 0.3129, 0.7021], ["Sb", "2a", 0, 0.1629, 0.601], ["Sb", "2b", 0.5, 0.3819, 0.0749]], "relaxed_in": "r²SCAN+rVV10", "starting_structure": "a calculated one, made by putting other elements into a structure from the Materials Project or the Crystallography Open Database and relaxing it with the learned potential PET-OMat"}, "values": {"refractive_index_at_long_wavelengths": 2.95, "electronic_permittivity": 8.7, "refractive_index_at_589_nm": 3.66, "refractive_index_at_589_nm_by_polarisation": {"along a": 3.74, "along b": 3.6, "along c": 3.63}, "birefringence_at_long_wavelengths": 0.044, "birefringence_at_589_nm": 0.146, "abbe_number": null, "onset_of_direct_absorption_at_1_per_μm_eV": 1.78, "onset_above_band_gap_eV": 0.3, "onset_of_direct_absorption_at_10_per_μm_eV": 2.43, "direct_absorption_at_589_nm_per_μm": 2.3, "efficiency_of_an_ideal_solar_cell_0.5_μm_thick_by_direct_absorption_percent": 24.0}, "ground_state": {"method": "r²SCAN+rVV10", "program": "dft", "energy_above_hull_meV_per_atom": 0, "magnetic_order": "none"}, "notes_on_the_results": {"notes": ["Every transition is moved up by 0.13 eV, which makes the least direct gap 1.49 eV, as in HSE06. That is also its band gap, to within 0.02 eV.", "The transition across r²SCAN+rVV10's least direct gap, at Γ, is allowed: its Kane energy 2|p|²/m is 1.66 eV, as a mean over polarisations (0.00 along a, 0.00 along b and 5.0 along c).", "Some polarisation reaches 1 per μm at 1.53 eV, and at 2.11 eV all of them do, a spread of 0.58 eV. By axis, it is first reached at 2.11 eV along a, 1.97 eV along b and 1.53 eV along c.", "Up to 8 eV, the mean ε₂, smoothed by 0.1 eV, has a peak of 20 at 3.3 eV.", "Light of 589 nm lies above the direct gap, so the index there is the real part of a complex one, which we haven't tested and which can change fast with the wavelength. The mean index rises by 0.7499 from 656 to 486 nm, for an Abbe number of 3.5, which doesn't count, since the crystal absorbs at or near those wavelengths.", "Sunlight (AM1.5G) offers 29.7 mA/cm² above the band gap of 1.48 eV, of which a film 500 nm thick on a mirror, with no reflection at its front, absorbs 22.2. With only the radiative loss of a perfect absorber with that gap, a film's efficiency would be 24.0%.", "Spin–orbit coupling, which is left out, narrows the least direct gap by 0.14 eV, and may move the onsets by as much."]}, "run_times": {"this_property": ["HSE06 single point with band energies (12 atoms, 54 k-points, bands at 5 k-points): 29 s on 16 vCPUs (Intel Xeon).", "r²SCAN+rVV10 single point with independent-particle optics (12 atoms, 54 k-points, 138 bands, k·p interpolation between the k-points): 86 s on 4 vCPUs (Intel Xeon).", "r²SCAN+rVV10 single point with independent-particle optics (12 atoms, 54 k-points, 1 k-point for the optics, 29 empty bands): 33 s on 4 vCPUs (Intel Xeon).", "Together these used 16 vCPU-minutes."]}}